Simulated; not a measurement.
{"series": "2 H, at the vacancy that N240 leaves in a stack of Si₃N₄ on the polar faces of Al₀.₂₅Ga₀.₇₅N, and in stacks of the same bonding, by the channel's share of Al", "what_changes": "the channel's share of Al", "about": "These values are gathered from the members' own records, and the series may have further members that aren't given here. A pair of members is compared in the methods that have both. The methods disagree on it if two put it in opposite orders, each by more than any stated margin, and it's otherwise too close to tell if one is within that margin. Signs are counted likewise. A percentage is null where the mean size is within the margin. Agreement between methods doesn't show that they're right.", "quantities": [{"quantity": "the binding energy against the free atoms or radicals, in eV, with the Fermi level at mid-gap in the material that each member names", "methods_and_checks": [{"for": ["0%: a vacancy of N, with GaN"], "about": "Plane-wave PAW DFT, with waves that fade out about a cutoff of 510 eV and end at 561, the one k-point (¼, ¼, ¼) and 0.01 eV of Gaussian smearing. The meta-GGA r²SCAN and the screened hybrid HSE06 each relaxed all the atoms, at a fixed lattice. The learned potential PET-MAD proposed the forms. Each defect is in its lowest held charge, and a group such as OH is whole unless a note says otherwise. A layer's band edges are calculated apart, in the same functional on a k-mesh, and lined up by the potential at its inner atoms. They are the bulk material's, and lack a thin layer's confinement, though a monolayer's are those of the lone sheet. A crystal's have r²SCAN's shift from spin–orbit coupling, which nothing else has, and a glass's lie in the tails of its bands. Against 10 measured activation energies of H₂'s reaction with dangling bonds and of the H's loss, with zero-point terms, HSE06 was 0.35 eV off on average (16% of their size). That missed our marks, but beat predicting no change between like cases. The others' mean misses were: HISS 0.36 eV (17%), r²SCAN 0.39 eV (18%). At the Si and Ge of a channel, its barriers counted from H₂ in the gas were on average 0.33 eV too low (21%), and its energies to free an H atom 0.48 eV too high (18%). Some of the measured barriers count from H₂ dissolved in the oxide, which could move that first error by 0.1 eV (6%) either way. Those are all in Si, SiGe, SiC or SiO₂, and no other material's, passivant's or step's energy was checked. r²SCAN's anharmonic X–H stretches were on average 2.6% from 12 measured ones, some of them on free surfaces. That failed our check, as it did no better between like cases than predicting no change. Against 10 measured levels of dangling bonds at Si and SiC under SiO₂, HSE06 was 0.58 eV off on average (28% of the gap). That failed our check, as it did no better between like cases than predicting no change. On Si its +1/0 levels were on average 0.31 eV too low (28%), and its 0/−1 levels 0.13 eV too high (12%). On SiC those of a C adatom over a second-layer C, which may not be the measured centre, were 2.01 eV too high (62%). On the hollow site, which was tried afterwards, its +1/0 level was 0.43 eV too low (13%), and its 0/−1 level 0.92 eV too high (28%). Against 46 measured levels of main-group defects in bulk crystals, placed in the middle of such stacks' channels, HSE06 gave a value for 43, and was 0.13 eV off on average (7% of the gap). That missed our marks, but beat predicting no change between like cases. Against 24 measured levels of transition metals placed likewise, HSE06 was 0.18 eV off on average (13% of the gap). That passed our check. Against 9 measured levels in insulators, which are less surely assigned, HSE06 gave a value for 7, and was 0.54 eV off on average (8% of the insulator's calculated gap), mostly too low. That missed our marks, but beat predicting no change between like cases. Against 36 measured valence offsets at insulators, HSE06 was 0.73 eV off on average (36% of their size), mostly too low. That missed our marks, but beat predicting no change between like cases. HSE06's isotropic hyperfine couplings were a median of 22% from 9 measured ones. That missed our marks, but beat predicting no change between like cases. For Si₃N₄ on the polar faces of GaN, the HSE06 barrier for holes from amorphous Si₃N₄ into GaN, at its (0001) face, is 0.10 eV (23%) over the median of 4 laboratories' measurements, which span 1.6 eV. For Si₃N₄ on the polar faces of GaN, the HSE06 barrier for holes from GaN into amorphous Si₃N₄, at its (000-1) face, is 0.51 eV (11% of the latter layer's calculated gap) under the median of 2 laboratories' measurements. At the nitride's K centre (a dangling bond on Si with three N behind it), HSE06 had the neutral's spin on that Si, as measured, at 6 of 6 sites, and the measured negative U at 2 of 6 sites (with no value at 1). The mean of its two levels was 1.22 eV too low (27% of the gap). This is no independent check. "}, {"for": ["25%: a vacancy of N, with Al₀.₂₅Ga₀.₇₅N"], "about": "Plane-wave PAW DFT, with waves that fade out about a cutoff of 510 eV and end at 561, the one k-point (¼, ¼, ¼) and 0.01 eV of Gaussian smearing. The meta-GGA r²SCAN and the screened hybrid HSE06 each relaxed all the atoms, at a fixed lattice. The learned potential PET-MAD proposed the forms. Each defect is in its lowest held charge, and a group such as OH is whole unless a note says otherwise. A layer's band edges are calculated apart, in the same functional on a k-mesh, and lined up by the potential at its inner atoms. They are the bulk material's, and lack a thin layer's confinement, though a monolayer's are those of the lone sheet. A crystal's have r²SCAN's shift from spin–orbit coupling, which nothing else has, and a glass's lie in the tails of its bands. Against 10 measured activation energies of H₂'s reaction with dangling bonds and of the H's loss, with zero-point terms, HSE06 was 0.35 eV off on average (16% of their size). That missed our marks, but beat predicting no change between like cases. The others' mean misses were: HISS 0.36 eV (17%), r²SCAN 0.39 eV (18%). At the Si and Ge of a channel, its barriers counted from H₂ in the gas were on average 0.33 eV too low (21%), and its energies to free an H atom 0.48 eV too high (18%). Some of the measured barriers count from H₂ dissolved in the oxide, which could move that first error by 0.1 eV (6%) either way. Those are all in Si, SiGe, SiC or SiO₂, and no other material's, passivant's or step's energy was checked. r²SCAN's anharmonic X–H stretches were on average 2.6% from 12 measured ones, some of them on free surfaces. That failed our check, as it did no better between like cases than predicting no change. Against 10 measured levels of dangling bonds at Si and SiC under SiO₂, HSE06 was 0.58 eV off on average (28% of the gap). That failed our check, as it did no better between like cases than predicting no change. On Si its +1/0 levels were on average 0.31 eV too low (28%), and its 0/−1 levels 0.13 eV too high (12%). On SiC those of a C adatom over a second-layer C, which may not be the measured centre, were 2.01 eV too high (62%). On the hollow site, which was tried afterwards, its +1/0 level was 0.43 eV too low (13%), and its 0/−1 level 0.92 eV too high (28%). Against 46 measured levels of main-group defects in bulk crystals, placed in the middle of such stacks' channels, HSE06 gave a value for 43, and was 0.13 eV off on average (7% of the gap). That missed our marks, but beat predicting no change between like cases. Against 24 measured levels of transition metals placed likewise, HSE06 was 0.18 eV off on average (13% of the gap). That passed our check. Against 9 measured levels in insulators, which are less surely assigned, HSE06 gave a value for 7, and was 0.54 eV off on average (8% of the insulator's calculated gap), mostly too low. That missed our marks, but beat predicting no change between like cases. Against 36 measured valence offsets at insulators, HSE06 was 0.73 eV off on average (36% of their size), mostly too low. That missed our marks, but beat predicting no change between like cases. HSE06's isotropic hyperfine couplings were a median of 22% from 9 measured ones. That missed our marks, but beat predicting no change between like cases. For Si₃N₄ on the polar faces of Al₀.₂₅Ga₀.₇₅N, the HSE06 barrier for holes from Al₀.₂₅Ga₀.₇₅N into amorphous Si₃N₄, at its (0001) face, is 0.83 eV (19% of the latter layer's calculated gap) under one laboratory's measurement. For Si₃N₄ on the polar faces of Al₀.₂₅Ga₀.₇₅N, the HSE06 barrier for electrons from Al₀.₂₅Ga₀.₇₅N into amorphous Si₃N₄, at its (0001) face, is 0.70 eV (94%) over one laboratory's measurement. At the nitride's K centre (a dangling bond on Si with three N behind it), HSE06 had the neutral's spin on that Si, as measured, at 6 of 6 sites, and the measured negative U at 2 of 6 sites (with no value at 1). The mean of its two levels was 1.22 eV too low (27% of the gap). This is no independent check. "}], "members": [{"member": "0%: a vacancy of N, with GaN", "note": "At mid-gap HSE06 has the charge +1 when bare, and +1 with the passivant. In HSE06's charge +3 the passivant has left the vacancy's neighbours, and bonds only to N291 and N242. That charge's energies and levels are those of the open vacancy with the passivant beside it. In HSE06's charge +2 the passivant has left the vacancy's neighbours, and bonds only to N291 and N242. That charge's energies and levels are those of the open vacancy with the passivant beside it. Bare: In charge 0 the atoms ended in different forms in HSE06 and r²SCAN, so part of their difference is one of structure. Bare: In HSE06's charge +1, 0 and −1 one of the stack's own H atoms has left its bond (N153–H154), which makes another defect. Its energy and levels include that reaction. With the passivant: In HSE06's charge 0 the defect's rebonding has left Si194 short of a bond, about 4 Å away and 4.0 Å into the amorphous Si₃N₄ from interface 1, the Ga face, (0001), of GaN under Si₃N₄. In charge 0 an unpaired electron is centred there. A carrier on such an atom counts as staying at the defect, but the place given and the model of the images don't follow it there. With the passivant: In HSE06's charge +3 and +2 one of the stack's own H atoms has left its bond (N153–H154), which makes another defect. Its energy and levels include that reaction.", "HSE06": 5.7, "HISS": 5.79, "r²SCAN": 5.86}, {"member": "25%: a vacancy of N, with Al₀.₂₅Ga₀.₇₅N", "note": "At mid-gap HSE06 has the charge +1 when bare, and +1 with the passivant. Bare: In HSE06's charge +1, 0 and −1 one of the stack's own H atoms has left its bond (N155–H156), which makes another defect. Its energy and levels include that reaction. With the passivant: In HSE06's charge +3 and 0 the defect's rebonding has left Si194 short of a bond, about 3 Å away and 4.0 Å into the amorphous Si₃N₄ from interface 1, the metal face, (0001), of Al₀.₂₅Ga₀.₇₅N under Si₃N₄. In charge 0 an unpaired electron is centred there. A carrier on such an atom counts as staying at the defect, but the place given and the model of the images don't follow it there. With the passivant: In HSE06's charge +3 one of the stack's own H atoms has left its bond (Ga137–H160), which makes another defect. Its energy and levels include that reaction.", "HSE06": 5.24, "HISS": 5.33, "r²SCAN": 5.42}], "agreement": {"margin": 0.05, "all methods": {"on_each_member's_sign": {"agree": 2, "disagree": 0}, "on_each_pair's_order": {"agree": 1, "disagree": 0}}, "HISS against HSE06": {"on_each_member's_sign": {"agree": 2, "disagree": 0}, "on_each_pair's_order": {"agree": 1, "disagree": 0}, "mean_difference": 0.09, "mean_absolute_difference_as_percent_of_the_mean_size": 1.6, "mean_absolute_difference_in_changes_between_members_as_percent_of_their_mean_size": 0.0}, "r²SCAN against HSE06": {"on_each_member's_sign": {"agree": 2, "disagree": 0}, "on_each_pair's_order": {"agree": 1, "disagree": 0}, "mean_difference": 0.17, "mean_absolute_difference_as_percent_of_the_mean_size": 3.1, "mean_absolute_difference_in_changes_between_members_as_percent_of_their_mean_size": 4.3}}}, {"quantity": "the energy that passivation takes up, in eV, with atoms exchanged with their elements and the Fermi level at mid-gap in the material that each member names", "methods_and_checks": [{"for": ["0%: a vacancy of N, with GaN"], "about": "Plane-wave PAW DFT, with waves that fade out about a cutoff of 510 eV and end at 561, the one k-point (¼, ¼, ¼) and 0.01 eV of Gaussian smearing. The meta-GGA r²SCAN and the screened hybrid HSE06 each relaxed all the atoms, at a fixed lattice. The learned potential PET-MAD proposed the forms. Each defect is in its lowest held charge, and a group such as OH is whole unless a note says otherwise. A layer's band edges are calculated apart, in the same functional on a k-mesh, and lined up by the potential at its inner atoms. They are the bulk material's, and lack a thin layer's confinement, though a monolayer's are those of the lone sheet. A crystal's have r²SCAN's shift from spin–orbit coupling, which nothing else has, and a glass's lie in the tails of its bands. Against 10 measured activation energies of H₂'s reaction with dangling bonds and of the H's loss, with zero-point terms, HSE06 was 0.35 eV off on average (16% of their size). That missed our marks, but beat predicting no change between like cases. The others' mean misses were: HISS 0.36 eV (17%), r²SCAN 0.39 eV (18%). At the Si and Ge of a channel, its barriers counted from H₂ in the gas were on average 0.33 eV too low (21%), and its energies to free an H atom 0.48 eV too high (18%). Some of the measured barriers count from H₂ dissolved in the oxide, which could move that first error by 0.1 eV (6%) either way. Those are all in Si, SiGe, SiC or SiO₂, and no other material's, passivant's or step's energy was checked. r²SCAN's anharmonic X–H stretches were on average 2.6% from 12 measured ones, some of them on free surfaces. That failed our check, as it did no better between like cases than predicting no change. Against 10 measured levels of dangling bonds at Si and SiC under SiO₂, HSE06 was 0.58 eV off on average (28% of the gap). That failed our check, as it did no better between like cases than predicting no change. On Si its +1/0 levels were on average 0.31 eV too low (28%), and its 0/−1 levels 0.13 eV too high (12%). On SiC those of a C adatom over a second-layer C, which may not be the measured centre, were 2.01 eV too high (62%). On the hollow site, which was tried afterwards, its +1/0 level was 0.43 eV too low (13%), and its 0/−1 level 0.92 eV too high (28%). Against 46 measured levels of main-group defects in bulk crystals, placed in the middle of such stacks' channels, HSE06 gave a value for 43, and was 0.13 eV off on average (7% of the gap). That missed our marks, but beat predicting no change between like cases. Against 24 measured levels of transition metals placed likewise, HSE06 was 0.18 eV off on average (13% of the gap). That passed our check. Against 9 measured levels in insulators, which are less surely assigned, HSE06 gave a value for 7, and was 0.54 eV off on average (8% of the insulator's calculated gap), mostly too low. That missed our marks, but beat predicting no change between like cases. Against 36 measured valence offsets at insulators, HSE06 was 0.73 eV off on average (36% of their size), mostly too low. That missed our marks, but beat predicting no change between like cases. HSE06's isotropic hyperfine couplings were a median of 22% from 9 measured ones. That missed our marks, but beat predicting no change between like cases. For Si₃N₄ on the polar faces of GaN, the HSE06 barrier for holes from amorphous Si₃N₄ into GaN, at its (0001) face, is 0.10 eV (23%) over the median of 4 laboratories' measurements, which span 1.6 eV. For Si₃N₄ on the polar faces of GaN, the HSE06 barrier for holes from GaN into amorphous Si₃N₄, at its (000-1) face, is 0.51 eV (11% of the latter layer's calculated gap) under the median of 2 laboratories' measurements. At the nitride's K centre (a dangling bond on Si with three N behind it), HSE06 had the neutral's spin on that Si, as measured, at 6 of 6 sites, and the measured negative U at 2 of 6 sites (with no value at 1). The mean of its two levels was 1.22 eV too low (27% of the gap). This is no independent check. "}, {"for": ["25%: a vacancy of N, with Al₀.₂₅Ga₀.₇₅N"], "about": "Plane-wave PAW DFT, with waves that fade out about a cutoff of 510 eV and end at 561, the one k-point (¼, ¼, ¼) and 0.01 eV of Gaussian smearing. The meta-GGA r²SCAN and the screened hybrid HSE06 each relaxed all the atoms, at a fixed lattice. The learned potential PET-MAD proposed the forms. Each defect is in its lowest held charge, and a group such as OH is whole unless a note says otherwise. A layer's band edges are calculated apart, in the same functional on a k-mesh, and lined up by the potential at its inner atoms. They are the bulk material's, and lack a thin layer's confinement, though a monolayer's are those of the lone sheet. A crystal's have r²SCAN's shift from spin–orbit coupling, which nothing else has, and a glass's lie in the tails of its bands. Against 10 measured activation energies of H₂'s reaction with dangling bonds and of the H's loss, with zero-point terms, HSE06 was 0.35 eV off on average (16% of their size). That missed our marks, but beat predicting no change between like cases. The others' mean misses were: HISS 0.36 eV (17%), r²SCAN 0.39 eV (18%). At the Si and Ge of a channel, its barriers counted from H₂ in the gas were on average 0.33 eV too low (21%), and its energies to free an H atom 0.48 eV too high (18%). Some of the measured barriers count from H₂ dissolved in the oxide, which could move that first error by 0.1 eV (6%) either way. Those are all in Si, SiGe, SiC or SiO₂, and no other material's, passivant's or step's energy was checked. r²SCAN's anharmonic X–H stretches were on average 2.6% from 12 measured ones, some of them on free surfaces. That failed our check, as it did no better between like cases than predicting no change. Against 10 measured levels of dangling bonds at Si and SiC under SiO₂, HSE06 was 0.58 eV off on average (28% of the gap). That failed our check, as it did no better between like cases than predicting no change. On Si its +1/0 levels were on average 0.31 eV too low (28%), and its 0/−1 levels 0.13 eV too high (12%). On SiC those of a C adatom over a second-layer C, which may not be the measured centre, were 2.01 eV too high (62%). On the hollow site, which was tried afterwards, its +1/0 level was 0.43 eV too low (13%), and its 0/−1 level 0.92 eV too high (28%). Against 46 measured levels of main-group defects in bulk crystals, placed in the middle of such stacks' channels, HSE06 gave a value for 43, and was 0.13 eV off on average (7% of the gap). That missed our marks, but beat predicting no change between like cases. Against 24 measured levels of transition metals placed likewise, HSE06 was 0.18 eV off on average (13% of the gap). That passed our check. Against 9 measured levels in insulators, which are less surely assigned, HSE06 gave a value for 7, and was 0.54 eV off on average (8% of the insulator's calculated gap), mostly too low. That missed our marks, but beat predicting no change between like cases. Against 36 measured valence offsets at insulators, HSE06 was 0.73 eV off on average (36% of their size), mostly too low. That missed our marks, but beat predicting no change between like cases. HSE06's isotropic hyperfine couplings were a median of 22% from 9 measured ones. That missed our marks, but beat predicting no change between like cases. For Si₃N₄ on the polar faces of Al₀.₂₅Ga₀.₇₅N, the HSE06 barrier for holes from Al₀.₂₅Ga₀.₇₅N into amorphous Si₃N₄, at its (0001) face, is 0.83 eV (19% of the latter layer's calculated gap) under one laboratory's measurement. For Si₃N₄ on the polar faces of Al₀.₂₅Ga₀.₇₅N, the HSE06 barrier for electrons from Al₀.₂₅Ga₀.₇₅N into amorphous Si₃N₄, at its (0001) face, is 0.70 eV (94%) over one laboratory's measurement. At the nitride's K centre (a dangling bond on Si with three N behind it), HSE06 had the neutral's spin on that Si, as measured, at 6 of 6 sites, and the measured negative U at 2 of 6 sites (with no value at 1). The mean of its two levels was 1.22 eV too low (27% of the gap). This is no independent check. "}], "members": [{"member": "0%: a vacancy of N, with GaN", "note": "At mid-gap HSE06 has the charge +1 when bare, and +1 with the passivant. In HSE06's charge +3 the passivant has left the vacancy's neighbours, and bonds only to N291 and N242. That charge's energies and levels are those of the open vacancy with the passivant beside it. In HSE06's charge +2 the passivant has left the vacancy's neighbours, and bonds only to N291 and N242. That charge's energies and levels are those of the open vacancy with the passivant beside it. Bare: In charge 0 the atoms ended in different forms in HSE06 and r²SCAN, so part of their difference is one of structure. Bare: In HSE06's charge +1, 0 and −1 one of the stack's own H atoms has left its bond (N153–H154), which makes another defect. Its energy and levels include that reaction. With the passivant: In HSE06's charge 0 the defect's rebonding has left Si194 short of a bond, about 4 Å away and 4.0 Å into the amorphous Si₃N₄ from interface 1, the Ga face, (0001), of GaN under Si₃N₄. In charge 0 an unpaired electron is centred there. A carrier on such an atom counts as staying at the defect, but the place given and the model of the images don't follow it there. With the passivant: In HSE06's charge +3 and +2 one of the stack's own H atoms has left its bond (N153–H154), which makes another defect. Its energy and levels include that reaction.", "HSE06": -1.17, "HISS": -1.27, "r²SCAN": -1.19}, {"member": "25%: a vacancy of N, with Al₀.₂₅Ga₀.₇₅N", "note": "At mid-gap HSE06 has the charge +1 when bare, and +1 with the passivant. Bare: In HSE06's charge +1, 0 and −1 one of the stack's own H atoms has left its bond (N155–H156), which makes another defect. Its energy and levels include that reaction. With the passivant: In HSE06's charge +3 and 0 the defect's rebonding has left Si194 short of a bond, about 3 Å away and 4.0 Å into the amorphous Si₃N₄ from interface 1, the metal face, (0001), of Al₀.₂₅Ga₀.₇₅N under Si₃N₄. In charge 0 an unpaired electron is centred there. A carrier on such an atom counts as staying at the defect, but the place given and the model of the images don't follow it there. With the passivant: In HSE06's charge +3 one of the stack's own H atoms has left its bond (Ga137–H160), which makes another defect. Its energy and levels include that reaction.", "HSE06": -0.71, "HISS": -0.8, "r²SCAN": -0.76}], "agreement": {"margin": 0.05, "all methods": {"on_each_member's_sign": {"agree": 2, "disagree": 0}, "on_each_pair's_order": {"agree": 1, "disagree": 0}}, "HISS against HSE06": {"on_each_member's_sign": {"agree": 2, "disagree": 0}, "on_each_pair's_order": {"agree": 1, "disagree": 0}, "mean_difference": -0.095, "mean_absolute_difference_as_percent_of_the_mean_size": 10.1, "mean_absolute_difference_in_changes_between_members_as_percent_of_their_mean_size": 2.2}, "r²SCAN against HSE06": {"on_each_member's_sign": {"agree": 2, "disagree": 0}, "on_each_pair's_order": {"agree": 1, "disagree": 0}, "mean_difference": -0.035, "mean_absolute_difference_as_percent_of_the_mean_size": 3.7, "mean_absolute_difference_in_changes_between_members_as_percent_of_their_mean_size": 6.5}}}, {"quantity": "the level +3/+2 with the passivant, in eV over the valence edge of the material that each member names", "methods_and_checks": [{"for": ["0%: a vacancy of N, with GaN"], "about": "Plane-wave PAW DFT, with waves that fade out about a cutoff of 510 eV and end at 561, the one k-point (¼, ¼, ¼) and 0.01 eV of Gaussian smearing. The meta-GGA r²SCAN and the screened hybrid HSE06 each relaxed all the atoms, at a fixed lattice. The learned potential PET-MAD proposed the forms. Each defect is in its lowest held charge, and a group such as OH is whole unless a note says otherwise. A layer's band edges are calculated apart, in the same functional on a k-mesh, and lined up by the potential at its inner atoms. They are the bulk material's, and lack a thin layer's confinement, though a monolayer's are those of the lone sheet. A crystal's have r²SCAN's shift from spin–orbit coupling, which nothing else has, and a glass's lie in the tails of its bands. Against 10 measured activation energies of H₂'s reaction with dangling bonds and of the H's loss, with zero-point terms, HSE06 was 0.35 eV off on average (16% of their size). That missed our marks, but beat predicting no change between like cases. The others' mean misses were: HISS 0.36 eV (17%), r²SCAN 0.39 eV (18%). At the Si and Ge of a channel, its barriers counted from H₂ in the gas were on average 0.33 eV too low (21%), and its energies to free an H atom 0.48 eV too high (18%). Some of the measured barriers count from H₂ dissolved in the oxide, which could move that first error by 0.1 eV (6%) either way. Those are all in Si, SiGe, SiC or SiO₂, and no other material's, passivant's or step's energy was checked. r²SCAN's anharmonic X–H stretches were on average 2.6% from 12 measured ones, some of them on free surfaces. That failed our check, as it did no better between like cases than predicting no change. Against 10 measured levels of dangling bonds at Si and SiC under SiO₂, HSE06 was 0.58 eV off on average (28% of the gap). That failed our check, as it did no better between like cases than predicting no change. On Si its +1/0 levels were on average 0.31 eV too low (28%), and its 0/−1 levels 0.13 eV too high (12%). On SiC those of a C adatom over a second-layer C, which may not be the measured centre, were 2.01 eV too high (62%). On the hollow site, which was tried afterwards, its +1/0 level was 0.43 eV too low (13%), and its 0/−1 level 0.92 eV too high (28%). Against 46 measured levels of main-group defects in bulk crystals, placed in the middle of such stacks' channels, HSE06 gave a value for 43, and was 0.13 eV off on average (7% of the gap). That missed our marks, but beat predicting no change between like cases. Against 24 measured levels of transition metals placed likewise, HSE06 was 0.18 eV off on average (13% of the gap). That passed our check. Against 9 measured levels in insulators, which are less surely assigned, HSE06 gave a value for 7, and was 0.54 eV off on average (8% of the insulator's calculated gap), mostly too low. That missed our marks, but beat predicting no change between like cases. Against 36 measured valence offsets at insulators, HSE06 was 0.73 eV off on average (36% of their size), mostly too low. That missed our marks, but beat predicting no change between like cases. HSE06's isotropic hyperfine couplings were a median of 22% from 9 measured ones. That missed our marks, but beat predicting no change between like cases. For Si₃N₄ on the polar faces of GaN, the HSE06 barrier for holes from amorphous Si₃N₄ into GaN, at its (0001) face, is 0.10 eV (23%) over the median of 4 laboratories' measurements, which span 1.6 eV. For Si₃N₄ on the polar faces of GaN, the HSE06 barrier for holes from GaN into amorphous Si₃N₄, at its (000-1) face, is 0.51 eV (11% of the latter layer's calculated gap) under the median of 2 laboratories' measurements. At the nitride's K centre (a dangling bond on Si with three N behind it), HSE06 had the neutral's spin on that Si, as measured, at 6 of 6 sites, and the measured negative U at 2 of 6 sites (with no value at 1). The mean of its two levels was 1.22 eV too low (27% of the gap). This is no independent check. "}, {"for": ["25%: a vacancy of N, with Al₀.₂₅Ga₀.₇₅N"], "about": "Plane-wave PAW DFT, with waves that fade out about a cutoff of 510 eV and end at 561, the one k-point (¼, ¼, ¼) and 0.01 eV of Gaussian smearing. The meta-GGA r²SCAN and the screened hybrid HSE06 each relaxed all the atoms, at a fixed lattice. The learned potential PET-MAD proposed the forms. Each defect is in its lowest held charge, and a group such as OH is whole unless a note says otherwise. A layer's band edges are calculated apart, in the same functional on a k-mesh, and lined up by the potential at its inner atoms. They are the bulk material's, and lack a thin layer's confinement, though a monolayer's are those of the lone sheet. A crystal's have r²SCAN's shift from spin–orbit coupling, which nothing else has, and a glass's lie in the tails of its bands. Against 10 measured activation energies of H₂'s reaction with dangling bonds and of the H's loss, with zero-point terms, HSE06 was 0.35 eV off on average (16% of their size). That missed our marks, but beat predicting no change between like cases. The others' mean misses were: HISS 0.36 eV (17%), r²SCAN 0.39 eV (18%). At the Si and Ge of a channel, its barriers counted from H₂ in the gas were on average 0.33 eV too low (21%), and its energies to free an H atom 0.48 eV too high (18%). Some of the measured barriers count from H₂ dissolved in the oxide, which could move that first error by 0.1 eV (6%) either way. Those are all in Si, SiGe, SiC or SiO₂, and no other material's, passivant's or step's energy was checked. r²SCAN's anharmonic X–H stretches were on average 2.6% from 12 measured ones, some of them on free surfaces. That failed our check, as it did no better between like cases than predicting no change. Against 10 measured levels of dangling bonds at Si and SiC under SiO₂, HSE06 was 0.58 eV off on average (28% of the gap). That failed our check, as it did no better between like cases than predicting no change. On Si its +1/0 levels were on average 0.31 eV too low (28%), and its 0/−1 levels 0.13 eV too high (12%). On SiC those of a C adatom over a second-layer C, which may not be the measured centre, were 2.01 eV too high (62%). On the hollow site, which was tried afterwards, its +1/0 level was 0.43 eV too low (13%), and its 0/−1 level 0.92 eV too high (28%). Against 46 measured levels of main-group defects in bulk crystals, placed in the middle of such stacks' channels, HSE06 gave a value for 43, and was 0.13 eV off on average (7% of the gap). That missed our marks, but beat predicting no change between like cases. Against 24 measured levels of transition metals placed likewise, HSE06 was 0.18 eV off on average (13% of the gap). That passed our check. Against 9 measured levels in insulators, which are less surely assigned, HSE06 gave a value for 7, and was 0.54 eV off on average (8% of the insulator's calculated gap), mostly too low. That missed our marks, but beat predicting no change between like cases. Against 36 measured valence offsets at insulators, HSE06 was 0.73 eV off on average (36% of their size), mostly too low. That missed our marks, but beat predicting no change between like cases. HSE06's isotropic hyperfine couplings were a median of 22% from 9 measured ones. That missed our marks, but beat predicting no change between like cases. For Si₃N₄ on the polar faces of Al₀.₂₅Ga₀.₇₅N, the HSE06 barrier for holes from Al₀.₂₅Ga₀.₇₅N into amorphous Si₃N₄, at its (0001) face, is 0.83 eV (19% of the latter layer's calculated gap) under one laboratory's measurement. For Si₃N₄ on the polar faces of Al₀.₂₅Ga₀.₇₅N, the HSE06 barrier for electrons from Al₀.₂₅Ga₀.₇₅N into amorphous Si₃N₄, at its (0001) face, is 0.70 eV (94%) over one laboratory's measurement. At the nitride's K centre (a dangling bond on Si with three N behind it), HSE06 had the neutral's spin on that Si, as measured, at 6 of 6 sites, and the measured negative U at 2 of 6 sites (with no value at 1). The mean of its two levels was 1.22 eV too low (27% of the gap). This is no independent check. "}], "members": [{"member": "0%: a vacancy of N, with GaN", "note": "In HSE06 these two charges are never the lowest together. In HSE06's charge +3 the passivant has left the vacancy's neighbours, and bonds only to N291 and N242. That charge's energies and levels are those of the open vacancy with the passivant beside it. In HSE06's charge +2 the passivant has left the vacancy's neighbours, and bonds only to N291 and N242. That charge's energies and levels are those of the open vacancy with the passivant beside it. Bare: In charge 0 the atoms ended in different forms in HSE06 and r²SCAN, so part of their difference is one of structure. Bare: In HSE06's charge +1, 0 and −1 one of the stack's own H atoms has left its bond (N153–H154), which makes another defect. Its energy and levels include that reaction. With the passivant: In HSE06's charge 0 the defect's rebonding has left Si194 short of a bond, about 4 Å away and 4.0 Å into the amorphous Si₃N₄ from interface 1, the Ga face, (0001), of GaN under Si₃N₄. In charge 0 an unpaired electron is centred there. A carrier on such an atom counts as staying at the defect, but the place given and the model of the images don't follow it there. With the passivant: In HSE06's charge +3 and +2 one of the stack's own H atoms has left its bond (N153–H154), which makes another defect. Its energy and levels include that reaction.", "HSE06": 1.86, "HISS": 2.35, "TASK": 1.37, "r²SCAN": 1.2}, {"member": "25%: a vacancy of N, with Al₀.₂₅Ga₀.₇₅N", "note": "In HSE06 these two charges are never the lowest together. Bare: In HSE06's charge +1, 0 and −1 one of the stack's own H atoms has left its bond (N155–H156), which makes another defect. Its energy and levels include that reaction. With the passivant: In HSE06's charge +3 and 0 the defect's rebonding has left Si194 short of a bond, about 3 Å away and 4.0 Å into the amorphous Si₃N₄ from interface 1, the metal face, (0001), of Al₀.₂₅Ga₀.₇₅N under Si₃N₄. In charge 0 an unpaired electron is centred there. A carrier on such an atom counts as staying at the defect, but the place given and the model of the images don't follow it there. With the passivant: In HSE06's charge +3 one of the stack's own H atoms has left its bond (Ga137–H160), which makes another defect. Its energy and levels include that reaction.", "HSE06": 2.31, "HISS": 2.91, "TASK": 1.8, "r²SCAN": 1.52}], "agreement": {"margin": 0.05, "HISS against HSE06": {"on_each_member's_sign": {"agree": 2, "disagree": 0}, "on_each_pair's_order": {"agree": 1, "disagree": 0}, "mean_difference": 0.545, "mean_absolute_difference_as_percent_of_the_mean_size": 26.1, "mean_absolute_difference_in_changes_between_members_as_percent_of_their_mean_size": 24.4}, "TASK against HSE06": {"on_each_member's_sign": {"agree": 2, "disagree": 0}, "on_each_pair's_order": {"agree": 1, "disagree": 0}, "mean_difference": -0.5, "mean_absolute_difference_as_percent_of_the_mean_size": 24.0, "mean_absolute_difference_in_changes_between_members_as_percent_of_their_mean_size": 4.4}, "r²SCAN against HSE06": {"on_each_member's_sign": {"agree": 2, "disagree": 0}, "on_each_pair's_order": {"agree": 1, "disagree": 0}, "mean_difference": -0.725, "mean_absolute_difference_as_percent_of_the_mean_size": 34.8, "mean_absolute_difference_in_changes_between_members_as_percent_of_their_mean_size": 28.9}}}, {"quantity": "the level +3/+1 with the passivant, in eV over the valence edge of the material that each member names", "methods_and_checks": [{"for": ["0%: a vacancy of N, with GaN"], "about": "Plane-wave PAW DFT, with waves that fade out about a cutoff of 510 eV and end at 561, the one k-point (¼, ¼, ¼) and 0.01 eV of Gaussian smearing. The meta-GGA r²SCAN and the screened hybrid HSE06 each relaxed all the atoms, at a fixed lattice. The learned potential PET-MAD proposed the forms. Each defect is in its lowest held charge, and a group such as OH is whole unless a note says otherwise. A layer's band edges are calculated apart, in the same functional on a k-mesh, and lined up by the potential at its inner atoms. They are the bulk material's, and lack a thin layer's confinement, though a monolayer's are those of the lone sheet. A crystal's have r²SCAN's shift from spin–orbit coupling, which nothing else has, and a glass's lie in the tails of its bands. Against 10 measured activation energies of H₂'s reaction with dangling bonds and of the H's loss, with zero-point terms, HSE06 was 0.35 eV off on average (16% of their size). That missed our marks, but beat predicting no change between like cases. The others' mean misses were: HISS 0.36 eV (17%), r²SCAN 0.39 eV (18%). At the Si and Ge of a channel, its barriers counted from H₂ in the gas were on average 0.33 eV too low (21%), and its energies to free an H atom 0.48 eV too high (18%). Some of the measured barriers count from H₂ dissolved in the oxide, which could move that first error by 0.1 eV (6%) either way. Those are all in Si, SiGe, SiC or SiO₂, and no other material's, passivant's or step's energy was checked. r²SCAN's anharmonic X–H stretches were on average 2.6% from 12 measured ones, some of them on free surfaces. That failed our check, as it did no better between like cases than predicting no change. Against 10 measured levels of dangling bonds at Si and SiC under SiO₂, HSE06 was 0.58 eV off on average (28% of the gap). That failed our check, as it did no better between like cases than predicting no change. On Si its +1/0 levels were on average 0.31 eV too low (28%), and its 0/−1 levels 0.13 eV too high (12%). On SiC those of a C adatom over a second-layer C, which may not be the measured centre, were 2.01 eV too high (62%). On the hollow site, which was tried afterwards, its +1/0 level was 0.43 eV too low (13%), and its 0/−1 level 0.92 eV too high (28%). Against 46 measured levels of main-group defects in bulk crystals, placed in the middle of such stacks' channels, HSE06 gave a value for 43, and was 0.13 eV off on average (7% of the gap). That missed our marks, but beat predicting no change between like cases. Against 24 measured levels of transition metals placed likewise, HSE06 was 0.18 eV off on average (13% of the gap). That passed our check. Against 9 measured levels in insulators, which are less surely assigned, HSE06 gave a value for 7, and was 0.54 eV off on average (8% of the insulator's calculated gap), mostly too low. That missed our marks, but beat predicting no change between like cases. Against 36 measured valence offsets at insulators, HSE06 was 0.73 eV off on average (36% of their size), mostly too low. That missed our marks, but beat predicting no change between like cases. HSE06's isotropic hyperfine couplings were a median of 22% from 9 measured ones. That missed our marks, but beat predicting no change between like cases. For Si₃N₄ on the polar faces of GaN, the HSE06 barrier for holes from amorphous Si₃N₄ into GaN, at its (0001) face, is 0.10 eV (23%) over the median of 4 laboratories' measurements, which span 1.6 eV. For Si₃N₄ on the polar faces of GaN, the HSE06 barrier for holes from GaN into amorphous Si₃N₄, at its (000-1) face, is 0.51 eV (11% of the latter layer's calculated gap) under the median of 2 laboratories' measurements. At the nitride's K centre (a dangling bond on Si with three N behind it), HSE06 had the neutral's spin on that Si, as measured, at 6 of 6 sites, and the measured negative U at 2 of 6 sites (with no value at 1). The mean of its two levels was 1.22 eV too low (27% of the gap). This is no independent check. "}, {"for": ["25%: a vacancy of N, with Al₀.₂₅Ga₀.₇₅N"], "about": "Plane-wave PAW DFT, with waves that fade out about a cutoff of 510 eV and end at 561, the one k-point (¼, ¼, ¼) and 0.01 eV of Gaussian smearing. The meta-GGA r²SCAN and the screened hybrid HSE06 each relaxed all the atoms, at a fixed lattice. The learned potential PET-MAD proposed the forms. Each defect is in its lowest held charge, and a group such as OH is whole unless a note says otherwise. A layer's band edges are calculated apart, in the same functional on a k-mesh, and lined up by the potential at its inner atoms. They are the bulk material's, and lack a thin layer's confinement, though a monolayer's are those of the lone sheet. A crystal's have r²SCAN's shift from spin–orbit coupling, which nothing else has, and a glass's lie in the tails of its bands. Against 10 measured activation energies of H₂'s reaction with dangling bonds and of the H's loss, with zero-point terms, HSE06 was 0.35 eV off on average (16% of their size). That missed our marks, but beat predicting no change between like cases. The others' mean misses were: HISS 0.36 eV (17%), r²SCAN 0.39 eV (18%). At the Si and Ge of a channel, its barriers counted from H₂ in the gas were on average 0.33 eV too low (21%), and its energies to free an H atom 0.48 eV too high (18%). Some of the measured barriers count from H₂ dissolved in the oxide, which could move that first error by 0.1 eV (6%) either way. Those are all in Si, SiGe, SiC or SiO₂, and no other material's, passivant's or step's energy was checked. r²SCAN's anharmonic X–H stretches were on average 2.6% from 12 measured ones, some of them on free surfaces. That failed our check, as it did no better between like cases than predicting no change. Against 10 measured levels of dangling bonds at Si and SiC under SiO₂, HSE06 was 0.58 eV off on average (28% of the gap). That failed our check, as it did no better between like cases than predicting no change. On Si its +1/0 levels were on average 0.31 eV too low (28%), and its 0/−1 levels 0.13 eV too high (12%). On SiC those of a C adatom over a second-layer C, which may not be the measured centre, were 2.01 eV too high (62%). On the hollow site, which was tried afterwards, its +1/0 level was 0.43 eV too low (13%), and its 0/−1 level 0.92 eV too high (28%). Against 46 measured levels of main-group defects in bulk crystals, placed in the middle of such stacks' channels, HSE06 gave a value for 43, and was 0.13 eV off on average (7% of the gap). That missed our marks, but beat predicting no change between like cases. Against 24 measured levels of transition metals placed likewise, HSE06 was 0.18 eV off on average (13% of the gap). That passed our check. Against 9 measured levels in insulators, which are less surely assigned, HSE06 gave a value for 7, and was 0.54 eV off on average (8% of the insulator's calculated gap), mostly too low. That missed our marks, but beat predicting no change between like cases. Against 36 measured valence offsets at insulators, HSE06 was 0.73 eV off on average (36% of their size), mostly too low. That missed our marks, but beat predicting no change between like cases. HSE06's isotropic hyperfine couplings were a median of 22% from 9 measured ones. That missed our marks, but beat predicting no change between like cases. For Si₃N₄ on the polar faces of Al₀.₂₅Ga₀.₇₅N, the HSE06 barrier for holes from Al₀.₂₅Ga₀.₇₅N into amorphous Si₃N₄, at its (0001) face, is 0.83 eV (19% of the latter layer's calculated gap) under one laboratory's measurement. For Si₃N₄ on the polar faces of Al₀.₂₅Ga₀.₇₅N, the HSE06 barrier for electrons from Al₀.₂₅Ga₀.₇₅N into amorphous Si₃N₄, at its (0001) face, is 0.70 eV (94%) over one laboratory's measurement. At the nitride's K centre (a dangling bond on Si with three N behind it), HSE06 had the neutral's spin on that Si, as measured, at 6 of 6 sites, and the measured negative U at 2 of 6 sites (with no value at 1). The mean of its two levels was 1.22 eV too low (27% of the gap). This is no independent check. "}], "members": [{"member": "0%: a vacancy of N, with GaN", "note": "In HSE06's charge +3 the passivant has left the vacancy's neighbours, and bonds only to N291 and N242. That charge's energies and levels are those of the open vacancy with the passivant beside it. In HSE06's charge +2 the passivant has left the vacancy's neighbours, and bonds only to N291 and N242. That charge's energies and levels are those of the open vacancy with the passivant beside it. Bare: In charge 0 the atoms ended in different forms in HSE06 and r²SCAN, so part of their difference is one of structure. Bare: In HSE06's charge +1, 0 and −1 one of the stack's own H atoms has left its bond (N153–H154), which makes another defect. Its energy and levels include that reaction. With the passivant: In HSE06's charge 0 the defect's rebonding has left Si194 short of a bond, about 4 Å away and 4.0 Å into the amorphous Si₃N₄ from interface 1, the Ga face, (0001), of GaN under Si₃N₄. In charge 0 an unpaired electron is centred there. A carrier on such an atom counts as staying at the defect, but the place given and the model of the images don't follow it there. With the passivant: In HSE06's charge +3 and +2 one of the stack's own H atoms has left its bond (N153–H154), which makes another defect. Its energy and levels include that reaction.", "HSE06": 1.11, "HISS": 1.49, "TASK": 0.43, "r²SCAN": 0.5}, {"member": "25%: a vacancy of N, with Al₀.₂₅Ga₀.₇₅N", "note": "Bare: In HSE06's charge +1, 0 and −1 one of the stack's own H atoms has left its bond (N155–H156), which makes another defect. Its energy and levels include that reaction. With the passivant: In HSE06's charge +3 and 0 the defect's rebonding has left Si194 short of a bond, about 3 Å away and 4.0 Å into the amorphous Si₃N₄ from interface 1, the metal face, (0001), of Al₀.₂₅Ga₀.₇₅N under Si₃N₄. In charge 0 an unpaired electron is centred there. A carrier on such an atom counts as staying at the defect, but the place given and the model of the images don't follow it there. With the passivant: In HSE06's charge +3 one of the stack's own H atoms has left its bond (Ga137–H160), which makes another defect. Its energy and levels include that reaction.", "HSE06": 1.34, "HISS": 1.82, "TASK": 0.86, "r²SCAN": 0.72}], "agreement": {"margin": 0.05, "HISS against HSE06": {"on_each_member's_sign": {"agree": 2, "disagree": 0}, "on_each_pair's_order": {"agree": 1, "disagree": 0}, "mean_difference": 0.43, "mean_absolute_difference_as_percent_of_the_mean_size": 35.1, "mean_absolute_difference_in_changes_between_members_as_percent_of_their_mean_size": 43.5}, "TASK against HSE06": {"on_each_member's_sign": {"agree": 2, "disagree": 0}, "on_each_pair's_order": {"agree": 1, "disagree": 0}, "mean_difference": -0.58, "mean_absolute_difference_as_percent_of_the_mean_size": 47.3, "mean_absolute_difference_in_changes_between_members_as_percent_of_their_mean_size": 87.0}, "r²SCAN against HSE06": {"on_each_member's_sign": {"agree": 2, "disagree": 0}, "on_each_pair's_order": {"agree": 1, "disagree": 0}, "mean_difference": -0.615, "mean_absolute_difference_as_percent_of_the_mean_size": 50.2, "mean_absolute_difference_in_changes_between_members_as_percent_of_their_mean_size": 4.3}}}, {"quantity": "the level +2/+1 with the passivant, in eV over the valence edge of the material that each member names", "methods_and_checks": [{"for": ["0%: a vacancy of N, with GaN"], "about": "Plane-wave PAW DFT, with waves that fade out about a cutoff of 510 eV and end at 561, the one k-point (¼, ¼, ¼) and 0.01 eV of Gaussian smearing. The meta-GGA r²SCAN and the screened hybrid HSE06 each relaxed all the atoms, at a fixed lattice. The learned potential PET-MAD proposed the forms. Each defect is in its lowest held charge, and a group such as OH is whole unless a note says otherwise. A layer's band edges are calculated apart, in the same functional on a k-mesh, and lined up by the potential at its inner atoms. They are the bulk material's, and lack a thin layer's confinement, though a monolayer's are those of the lone sheet. A crystal's have r²SCAN's shift from spin–orbit coupling, which nothing else has, and a glass's lie in the tails of its bands. Against 10 measured activation energies of H₂'s reaction with dangling bonds and of the H's loss, with zero-point terms, HSE06 was 0.35 eV off on average (16% of their size). That missed our marks, but beat predicting no change between like cases. The others' mean misses were: HISS 0.36 eV (17%), r²SCAN 0.39 eV (18%). At the Si and Ge of a channel, its barriers counted from H₂ in the gas were on average 0.33 eV too low (21%), and its energies to free an H atom 0.48 eV too high (18%). Some of the measured barriers count from H₂ dissolved in the oxide, which could move that first error by 0.1 eV (6%) either way. Those are all in Si, SiGe, SiC or SiO₂, and no other material's, passivant's or step's energy was checked. r²SCAN's anharmonic X–H stretches were on average 2.6% from 12 measured ones, some of them on free surfaces. That failed our check, as it did no better between like cases than predicting no change. Against 10 measured levels of dangling bonds at Si and SiC under SiO₂, HSE06 was 0.58 eV off on average (28% of the gap). That failed our check, as it did no better between like cases than predicting no change. On Si its +1/0 levels were on average 0.31 eV too low (28%), and its 0/−1 levels 0.13 eV too high (12%). On SiC those of a C adatom over a second-layer C, which may not be the measured centre, were 2.01 eV too high (62%). On the hollow site, which was tried afterwards, its +1/0 level was 0.43 eV too low (13%), and its 0/−1 level 0.92 eV too high (28%). Against 46 measured levels of main-group defects in bulk crystals, placed in the middle of such stacks' channels, HSE06 gave a value for 43, and was 0.13 eV off on average (7% of the gap). That missed our marks, but beat predicting no change between like cases. Against 24 measured levels of transition metals placed likewise, HSE06 was 0.18 eV off on average (13% of the gap). That passed our check. Against 9 measured levels in insulators, which are less surely assigned, HSE06 gave a value for 7, and was 0.54 eV off on average (8% of the insulator's calculated gap), mostly too low. That missed our marks, but beat predicting no change between like cases. Against 36 measured valence offsets at insulators, HSE06 was 0.73 eV off on average (36% of their size), mostly too low. That missed our marks, but beat predicting no change between like cases. HSE06's isotropic hyperfine couplings were a median of 22% from 9 measured ones. That missed our marks, but beat predicting no change between like cases. For Si₃N₄ on the polar faces of GaN, the HSE06 barrier for holes from amorphous Si₃N₄ into GaN, at its (0001) face, is 0.10 eV (23%) over the median of 4 laboratories' measurements, which span 1.6 eV. For Si₃N₄ on the polar faces of GaN, the HSE06 barrier for holes from GaN into amorphous Si₃N₄, at its (000-1) face, is 0.51 eV (11% of the latter layer's calculated gap) under the median of 2 laboratories' measurements. At the nitride's K centre (a dangling bond on Si with three N behind it), HSE06 had the neutral's spin on that Si, as measured, at 6 of 6 sites, and the measured negative U at 2 of 6 sites (with no value at 1). The mean of its two levels was 1.22 eV too low (27% of the gap). This is no independent check. "}, {"for": ["25%: a vacancy of N, with Al₀.₂₅Ga₀.₇₅N"], "about": "Plane-wave PAW DFT, with waves that fade out about a cutoff of 510 eV and end at 561, the one k-point (¼, ¼, ¼) and 0.01 eV of Gaussian smearing. The meta-GGA r²SCAN and the screened hybrid HSE06 each relaxed all the atoms, at a fixed lattice. The learned potential PET-MAD proposed the forms. Each defect is in its lowest held charge, and a group such as OH is whole unless a note says otherwise. A layer's band edges are calculated apart, in the same functional on a k-mesh, and lined up by the potential at its inner atoms. They are the bulk material's, and lack a thin layer's confinement, though a monolayer's are those of the lone sheet. A crystal's have r²SCAN's shift from spin–orbit coupling, which nothing else has, and a glass's lie in the tails of its bands. Against 10 measured activation energies of H₂'s reaction with dangling bonds and of the H's loss, with zero-point terms, HSE06 was 0.35 eV off on average (16% of their size). That missed our marks, but beat predicting no change between like cases. The others' mean misses were: HISS 0.36 eV (17%), r²SCAN 0.39 eV (18%). At the Si and Ge of a channel, its barriers counted from H₂ in the gas were on average 0.33 eV too low (21%), and its energies to free an H atom 0.48 eV too high (18%). Some of the measured barriers count from H₂ dissolved in the oxide, which could move that first error by 0.1 eV (6%) either way. Those are all in Si, SiGe, SiC or SiO₂, and no other material's, passivant's or step's energy was checked. r²SCAN's anharmonic X–H stretches were on average 2.6% from 12 measured ones, some of them on free surfaces. That failed our check, as it did no better between like cases than predicting no change. Against 10 measured levels of dangling bonds at Si and SiC under SiO₂, HSE06 was 0.58 eV off on average (28% of the gap). That failed our check, as it did no better between like cases than predicting no change. On Si its +1/0 levels were on average 0.31 eV too low (28%), and its 0/−1 levels 0.13 eV too high (12%). On SiC those of a C adatom over a second-layer C, which may not be the measured centre, were 2.01 eV too high (62%). On the hollow site, which was tried afterwards, its +1/0 level was 0.43 eV too low (13%), and its 0/−1 level 0.92 eV too high (28%). Against 46 measured levels of main-group defects in bulk crystals, placed in the middle of such stacks' channels, HSE06 gave a value for 43, and was 0.13 eV off on average (7% of the gap). That missed our marks, but beat predicting no change between like cases. Against 24 measured levels of transition metals placed likewise, HSE06 was 0.18 eV off on average (13% of the gap). That passed our check. Against 9 measured levels in insulators, which are less surely assigned, HSE06 gave a value for 7, and was 0.54 eV off on average (8% of the insulator's calculated gap), mostly too low. That missed our marks, but beat predicting no change between like cases. Against 36 measured valence offsets at insulators, HSE06 was 0.73 eV off on average (36% of their size), mostly too low. That missed our marks, but beat predicting no change between like cases. HSE06's isotropic hyperfine couplings were a median of 22% from 9 measured ones. That missed our marks, but beat predicting no change between like cases. For Si₃N₄ on the polar faces of Al₀.₂₅Ga₀.₇₅N, the HSE06 barrier for holes from Al₀.₂₅Ga₀.₇₅N into amorphous Si₃N₄, at its (0001) face, is 0.83 eV (19% of the latter layer's calculated gap) under one laboratory's measurement. For Si₃N₄ on the polar faces of Al₀.₂₅Ga₀.₇₅N, the HSE06 barrier for electrons from Al₀.₂₅Ga₀.₇₅N into amorphous Si₃N₄, at its (0001) face, is 0.70 eV (94%) over one laboratory's measurement. At the nitride's K centre (a dangling bond on Si with three N behind it), HSE06 had the neutral's spin on that Si, as measured, at 6 of 6 sites, and the measured negative U at 2 of 6 sites (with no value at 1). The mean of its two levels was 1.22 eV too low (27% of the gap). This is no independent check. "}], "members": [{"member": "0%: a vacancy of N, with GaN", "note": "In HSE06 these two charges are never the lowest together. In HSE06's charge +3 the passivant has left the vacancy's neighbours, and bonds only to N291 and N242. That charge's energies and levels are those of the open vacancy with the passivant beside it. In HSE06's charge +2 the passivant has left the vacancy's neighbours, and bonds only to N291 and N242. That charge's energies and levels are those of the open vacancy with the passivant beside it. Bare: In charge 0 the atoms ended in different forms in HSE06 and r²SCAN, so part of their difference is one of structure. Bare: In HSE06's charge +1, 0 and −1 one of the stack's own H atoms has left its bond (N153–H154), which makes another defect. Its energy and levels include that reaction. With the passivant: In HSE06's charge 0 the defect's rebonding has left Si194 short of a bond, about 4 Å away and 4.0 Å into the amorphous Si₃N₄ from interface 1, the Ga face, (0001), of GaN under Si₃N₄. In charge 0 an unpaired electron is centred there. A carrier on such an atom counts as staying at the defect, but the place given and the model of the images don't follow it there. With the passivant: In HSE06's charge +3 and +2 one of the stack's own H atoms has left its bond (N153–H154), which makes another defect. Its energy and levels include that reaction.", "HSE06": 0.35, "HISS": 0.63, "TASK": -0.52, "r²SCAN": -0.2}, {"member": "25%: a vacancy of N, with Al₀.₂₅Ga₀.₇₅N", "note": "In HSE06 these two charges are never the lowest together. Bare: In HSE06's charge +1, 0 and −1 one of the stack's own H atoms has left its bond (N155–H156), which makes another defect. Its energy and levels include that reaction. With the passivant: In HSE06's charge +3 and 0 the defect's rebonding has left Si194 short of a bond, about 3 Å away and 4.0 Å into the amorphous Si₃N₄ from interface 1, the metal face, (0001), of Al₀.₂₅Ga₀.₇₅N under Si₃N₄. In charge 0 an unpaired electron is centred there. A carrier on such an atom counts as staying at the defect, but the place given and the model of the images don't follow it there. With the passivant: In HSE06's charge +3 one of the stack's own H atoms has left its bond (Ga137–H160), which makes another defect. Its energy and levels include that reaction.", "HSE06": 0.37, "HISS": 0.72, "TASK": -0.09, "r²SCAN": -0.08}], "agreement": {"margin": 0.05, "HISS against HSE06": {"on_each_member's_sign": {"agree": 2, "disagree": 0}, "on_each_pair's_order": {"agree": 0, "disagree": 0, "too_close_to_tell": 1}, "mean_difference": 0.315, "mean_absolute_difference_as_percent_of_the_mean_size": 87.5, "mean_absolute_difference_in_changes_between_members_as_percent_of_their_mean_size": null}, "TASK against HSE06": {"on_each_member's_sign": {"agree": 0, "disagree": 2}, "on_each_pair's_order": {"agree": 0, "disagree": 0, "too_close_to_tell": 1}, "mean_difference": -0.665, "mean_absolute_difference_as_percent_of_the_mean_size": 184.7, "mean_absolute_difference_in_changes_between_members_as_percent_of_their_mean_size": null}, "r²SCAN against HSE06": {"on_each_member's_sign": {"agree": 0, "disagree": 2}, "on_each_pair's_order": {"agree": 0, "disagree": 0, "too_close_to_tell": 1}, "mean_difference": -0.5, "mean_absolute_difference_as_percent_of_the_mean_size": 138.9, "mean_absolute_difference_in_changes_between_members_as_percent_of_their_mean_size": null}}}, {"quantity": "the level +1/0 with the passivant, in eV over the valence edge of the material that each member names", "methods_and_checks": [{"for": ["0%: a vacancy of N, with GaN"], "about": "Plane-wave PAW DFT, with waves that fade out about a cutoff of 510 eV and end at 561, the one k-point (¼, ¼, ¼) and 0.01 eV of Gaussian smearing. The meta-GGA r²SCAN and the screened hybrid HSE06 each relaxed all the atoms, at a fixed lattice. The learned potential PET-MAD proposed the forms. Each defect is in its lowest held charge, and a group such as OH is whole unless a note says otherwise. A layer's band edges are calculated apart, in the same functional on a k-mesh, and lined up by the potential at its inner atoms. They are the bulk material's, and lack a thin layer's confinement, though a monolayer's are those of the lone sheet. A crystal's have r²SCAN's shift from spin–orbit coupling, which nothing else has, and a glass's lie in the tails of its bands. Against 10 measured activation energies of H₂'s reaction with dangling bonds and of the H's loss, with zero-point terms, HSE06 was 0.35 eV off on average (16% of their size). That missed our marks, but beat predicting no change between like cases. The others' mean misses were: HISS 0.36 eV (17%), r²SCAN 0.39 eV (18%). At the Si and Ge of a channel, its barriers counted from H₂ in the gas were on average 0.33 eV too low (21%), and its energies to free an H atom 0.48 eV too high (18%). Some of the measured barriers count from H₂ dissolved in the oxide, which could move that first error by 0.1 eV (6%) either way. Those are all in Si, SiGe, SiC or SiO₂, and no other material's, passivant's or step's energy was checked. r²SCAN's anharmonic X–H stretches were on average 2.6% from 12 measured ones, some of them on free surfaces. That failed our check, as it did no better between like cases than predicting no change. Against 10 measured levels of dangling bonds at Si and SiC under SiO₂, HSE06 was 0.58 eV off on average (28% of the gap). That failed our check, as it did no better between like cases than predicting no change. On Si its +1/0 levels were on average 0.31 eV too low (28%), and its 0/−1 levels 0.13 eV too high (12%). On SiC those of a C adatom over a second-layer C, which may not be the measured centre, were 2.01 eV too high (62%). On the hollow site, which was tried afterwards, its +1/0 level was 0.43 eV too low (13%), and its 0/−1 level 0.92 eV too high (28%). Against 46 measured levels of main-group defects in bulk crystals, placed in the middle of such stacks' channels, HSE06 gave a value for 43, and was 0.13 eV off on average (7% of the gap). That missed our marks, but beat predicting no change between like cases. Against 24 measured levels of transition metals placed likewise, HSE06 was 0.18 eV off on average (13% of the gap). That passed our check. Against 9 measured levels in insulators, which are less surely assigned, HSE06 gave a value for 7, and was 0.54 eV off on average (8% of the insulator's calculated gap), mostly too low. That missed our marks, but beat predicting no change between like cases. Against 36 measured valence offsets at insulators, HSE06 was 0.73 eV off on average (36% of their size), mostly too low. That missed our marks, but beat predicting no change between like cases. HSE06's isotropic hyperfine couplings were a median of 22% from 9 measured ones. That missed our marks, but beat predicting no change between like cases. For Si₃N₄ on the polar faces of GaN, the HSE06 barrier for holes from amorphous Si₃N₄ into GaN, at its (0001) face, is 0.10 eV (23%) over the median of 4 laboratories' measurements, which span 1.6 eV. For Si₃N₄ on the polar faces of GaN, the HSE06 barrier for holes from GaN into amorphous Si₃N₄, at its (000-1) face, is 0.51 eV (11% of the latter layer's calculated gap) under the median of 2 laboratories' measurements. At the nitride's K centre (a dangling bond on Si with three N behind it), HSE06 had the neutral's spin on that Si, as measured, at 6 of 6 sites, and the measured negative U at 2 of 6 sites (with no value at 1). The mean of its two levels was 1.22 eV too low (27% of the gap). This is no independent check. "}, {"for": ["25%: a vacancy of N, with Al₀.₂₅Ga₀.₇₅N"], "about": "Plane-wave PAW DFT, with waves that fade out about a cutoff of 510 eV and end at 561, the one k-point (¼, ¼, ¼) and 0.01 eV of Gaussian smearing. The meta-GGA r²SCAN and the screened hybrid HSE06 each relaxed all the atoms, at a fixed lattice. The learned potential PET-MAD proposed the forms. Each defect is in its lowest held charge, and a group such as OH is whole unless a note says otherwise. A layer's band edges are calculated apart, in the same functional on a k-mesh, and lined up by the potential at its inner atoms. They are the bulk material's, and lack a thin layer's confinement, though a monolayer's are those of the lone sheet. A crystal's have r²SCAN's shift from spin–orbit coupling, which nothing else has, and a glass's lie in the tails of its bands. Against 10 measured activation energies of H₂'s reaction with dangling bonds and of the H's loss, with zero-point terms, HSE06 was 0.35 eV off on average (16% of their size). That missed our marks, but beat predicting no change between like cases. The others' mean misses were: HISS 0.36 eV (17%), r²SCAN 0.39 eV (18%). At the Si and Ge of a channel, its barriers counted from H₂ in the gas were on average 0.33 eV too low (21%), and its energies to free an H atom 0.48 eV too high (18%). Some of the measured barriers count from H₂ dissolved in the oxide, which could move that first error by 0.1 eV (6%) either way. Those are all in Si, SiGe, SiC or SiO₂, and no other material's, passivant's or step's energy was checked. r²SCAN's anharmonic X–H stretches were on average 2.6% from 12 measured ones, some of them on free surfaces. That failed our check, as it did no better between like cases than predicting no change. Against 10 measured levels of dangling bonds at Si and SiC under SiO₂, HSE06 was 0.58 eV off on average (28% of the gap). That failed our check, as it did no better between like cases than predicting no change. On Si its +1/0 levels were on average 0.31 eV too low (28%), and its 0/−1 levels 0.13 eV too high (12%). On SiC those of a C adatom over a second-layer C, which may not be the measured centre, were 2.01 eV too high (62%). On the hollow site, which was tried afterwards, its +1/0 level was 0.43 eV too low (13%), and its 0/−1 level 0.92 eV too high (28%). Against 46 measured levels of main-group defects in bulk crystals, placed in the middle of such stacks' channels, HSE06 gave a value for 43, and was 0.13 eV off on average (7% of the gap). That missed our marks, but beat predicting no change between like cases. Against 24 measured levels of transition metals placed likewise, HSE06 was 0.18 eV off on average (13% of the gap). That passed our check. Against 9 measured levels in insulators, which are less surely assigned, HSE06 gave a value for 7, and was 0.54 eV off on average (8% of the insulator's calculated gap), mostly too low. That missed our marks, but beat predicting no change between like cases. Against 36 measured valence offsets at insulators, HSE06 was 0.73 eV off on average (36% of their size), mostly too low. That missed our marks, but beat predicting no change between like cases. HSE06's isotropic hyperfine couplings were a median of 22% from 9 measured ones. That missed our marks, but beat predicting no change between like cases. For Si₃N₄ on the polar faces of Al₀.₂₅Ga₀.₇₅N, the HSE06 barrier for holes from Al₀.₂₅Ga₀.₇₅N into amorphous Si₃N₄, at its (0001) face, is 0.83 eV (19% of the latter layer's calculated gap) under one laboratory's measurement. For Si₃N₄ on the polar faces of Al₀.₂₅Ga₀.₇₅N, the HSE06 barrier for electrons from Al₀.₂₅Ga₀.₇₅N into amorphous Si₃N₄, at its (0001) face, is 0.70 eV (94%) over one laboratory's measurement. At the nitride's K centre (a dangling bond on Si with three N behind it), HSE06 had the neutral's spin on that Si, as measured, at 6 of 6 sites, and the measured negative U at 2 of 6 sites (with no value at 1). The mean of its two levels was 1.22 eV too low (27% of the gap). This is no independent check. "}], "members": [{"member": "0%: a vacancy of N, with GaN", "note": "In HSE06 these two charges are never the lowest together. In HSE06's charge +3 the passivant has left the vacancy's neighbours, and bonds only to N291 and N242. That charge's energies and levels are those of the open vacancy with the passivant beside it. In HSE06's charge +2 the passivant has left the vacancy's neighbours, and bonds only to N291 and N242. That charge's energies and levels are those of the open vacancy with the passivant beside it. Bare: In charge 0 the atoms ended in different forms in HSE06 and r²SCAN, so part of their difference is one of structure. Bare: In HSE06's charge +1, 0 and −1 one of the stack's own H atoms has left its bond (N153–H154), which makes another defect. Its energy and levels include that reaction. With the passivant: In HSE06's charge 0 the defect's rebonding has left Si194 short of a bond, about 4 Å away and 4.0 Å into the amorphous Si₃N₄ from interface 1, the Ga face, (0001), of GaN under Si₃N₄. In charge 0 an unpaired electron is centred there. A carrier on such an atom counts as staying at the defect, but the place given and the model of the images don't follow it there. With the passivant: In HSE06's charge +3 and +2 one of the stack's own H atoms has left its bond (N153–H154), which makes another defect. Its energy and levels include that reaction.", "HSE06": 3.3, "HISS": 3.66, "TASK": 2.95, "r²SCAN": 2.66}, {"member": "25%: a vacancy of N, with Al₀.₂₅Ga₀.₇₅N", "note": "In HSE06 these two charges are never the lowest together. Bare: In HSE06's charge +1, 0 and −1 one of the stack's own H atoms has left its bond (N155–H156), which makes another defect. Its energy and levels include that reaction. With the passivant: In HSE06's charge +3 and 0 the defect's rebonding has left Si194 short of a bond, about 3 Å away and 4.0 Å into the amorphous Si₃N₄ from interface 1, the metal face, (0001), of Al₀.₂₅Ga₀.₇₅N under Si₃N₄. In charge 0 an unpaired electron is centred there. A carrier on such an atom counts as staying at the defect, but the place given and the model of the images don't follow it there. With the passivant: In HSE06's charge +3 one of the stack's own H atoms has left its bond (Ga137–H160), which makes another defect. Its energy and levels include that reaction.", "HSE06": 3.36, "HISS": 3.76, "TASK": 3.04, "r²SCAN": 2.74}], "agreement": {"margin": 0.05, "HISS against HSE06": {"on_each_member's_sign": {"agree": 2, "disagree": 0}, "on_each_pair's_order": {"agree": 1, "disagree": 0}, "mean_difference": 0.38, "mean_absolute_difference_as_percent_of_the_mean_size": 11.4, "mean_absolute_difference_in_changes_between_members_as_percent_of_their_mean_size": 66.7}, "TASK against HSE06": {"on_each_member's_sign": {"agree": 2, "disagree": 0}, "on_each_pair's_order": {"agree": 1, "disagree": 0}, "mean_difference": -0.335, "mean_absolute_difference_as_percent_of_the_mean_size": 10.1, "mean_absolute_difference_in_changes_between_members_as_percent_of_their_mean_size": 50.0}, "r²SCAN against HSE06": {"on_each_member's_sign": {"agree": 2, "disagree": 0}, "on_each_pair's_order": {"agree": 1, "disagree": 0}, "mean_difference": -0.63, "mean_absolute_difference_as_percent_of_the_mean_size": 18.9, "mean_absolute_difference_in_changes_between_members_as_percent_of_their_mean_size": 33.3}}}, {"quantity": "the level +1/−1 with the passivant, in eV over the valence edge of the material that each member names", "methods_and_checks": [{"for": ["0%: a vacancy of N, with GaN"], "about": "Plane-wave PAW DFT, with waves that fade out about a cutoff of 510 eV and end at 561, the one k-point (¼, ¼, ¼) and 0.01 eV of Gaussian smearing. The meta-GGA r²SCAN and the screened hybrid HSE06 each relaxed all the atoms, at a fixed lattice. The learned potential PET-MAD proposed the forms. Each defect is in its lowest held charge, and a group such as OH is whole unless a note says otherwise. A layer's band edges are calculated apart, in the same functional on a k-mesh, and lined up by the potential at its inner atoms. They are the bulk material's, and lack a thin layer's confinement, though a monolayer's are those of the lone sheet. A crystal's have r²SCAN's shift from spin–orbit coupling, which nothing else has, and a glass's lie in the tails of its bands. Against 10 measured activation energies of H₂'s reaction with dangling bonds and of the H's loss, with zero-point terms, HSE06 was 0.35 eV off on average (16% of their size). That missed our marks, but beat predicting no change between like cases. The others' mean misses were: HISS 0.36 eV (17%), r²SCAN 0.39 eV (18%). At the Si and Ge of a channel, its barriers counted from H₂ in the gas were on average 0.33 eV too low (21%), and its energies to free an H atom 0.48 eV too high (18%). Some of the measured barriers count from H₂ dissolved in the oxide, which could move that first error by 0.1 eV (6%) either way. Those are all in Si, SiGe, SiC or SiO₂, and no other material's, passivant's or step's energy was checked. r²SCAN's anharmonic X–H stretches were on average 2.6% from 12 measured ones, some of them on free surfaces. That failed our check, as it did no better between like cases than predicting no change. Against 10 measured levels of dangling bonds at Si and SiC under SiO₂, HSE06 was 0.58 eV off on average (28% of the gap). That failed our check, as it did no better between like cases than predicting no change. On Si its +1/0 levels were on average 0.31 eV too low (28%), and its 0/−1 levels 0.13 eV too high (12%). On SiC those of a C adatom over a second-layer C, which may not be the measured centre, were 2.01 eV too high (62%). On the hollow site, which was tried afterwards, its +1/0 level was 0.43 eV too low (13%), and its 0/−1 level 0.92 eV too high (28%). Against 46 measured levels of main-group defects in bulk crystals, placed in the middle of such stacks' channels, HSE06 gave a value for 43, and was 0.13 eV off on average (7% of the gap). That missed our marks, but beat predicting no change between like cases. Against 24 measured levels of transition metals placed likewise, HSE06 was 0.18 eV off on average (13% of the gap). That passed our check. Against 9 measured levels in insulators, which are less surely assigned, HSE06 gave a value for 7, and was 0.54 eV off on average (8% of the insulator's calculated gap), mostly too low. That missed our marks, but beat predicting no change between like cases. Against 36 measured valence offsets at insulators, HSE06 was 0.73 eV off on average (36% of their size), mostly too low. That missed our marks, but beat predicting no change between like cases. HSE06's isotropic hyperfine couplings were a median of 22% from 9 measured ones. That missed our marks, but beat predicting no change between like cases. For Si₃N₄ on the polar faces of GaN, the HSE06 barrier for holes from amorphous Si₃N₄ into GaN, at its (0001) face, is 0.10 eV (23%) over the median of 4 laboratories' measurements, which span 1.6 eV. For Si₃N₄ on the polar faces of GaN, the HSE06 barrier for holes from GaN into amorphous Si₃N₄, at its (000-1) face, is 0.51 eV (11% of the latter layer's calculated gap) under the median of 2 laboratories' measurements. At the nitride's K centre (a dangling bond on Si with three N behind it), HSE06 had the neutral's spin on that Si, as measured, at 6 of 6 sites, and the measured negative U at 2 of 6 sites (with no value at 1). The mean of its two levels was 1.22 eV too low (27% of the gap). This is no independent check. "}, {"for": ["25%: a vacancy of N, with Al₀.₂₅Ga₀.₇₅N"], "about": "Plane-wave PAW DFT, with waves that fade out about a cutoff of 510 eV and end at 561, the one k-point (¼, ¼, ¼) and 0.01 eV of Gaussian smearing. The meta-GGA r²SCAN and the screened hybrid HSE06 each relaxed all the atoms, at a fixed lattice. The learned potential PET-MAD proposed the forms. Each defect is in its lowest held charge, and a group such as OH is whole unless a note says otherwise. A layer's band edges are calculated apart, in the same functional on a k-mesh, and lined up by the potential at its inner atoms. They are the bulk material's, and lack a thin layer's confinement, though a monolayer's are those of the lone sheet. A crystal's have r²SCAN's shift from spin–orbit coupling, which nothing else has, and a glass's lie in the tails of its bands. Against 10 measured activation energies of H₂'s reaction with dangling bonds and of the H's loss, with zero-point terms, HSE06 was 0.35 eV off on average (16% of their size). That missed our marks, but beat predicting no change between like cases. The others' mean misses were: HISS 0.36 eV (17%), r²SCAN 0.39 eV (18%). At the Si and Ge of a channel, its barriers counted from H₂ in the gas were on average 0.33 eV too low (21%), and its energies to free an H atom 0.48 eV too high (18%). Some of the measured barriers count from H₂ dissolved in the oxide, which could move that first error by 0.1 eV (6%) either way. Those are all in Si, SiGe, SiC or SiO₂, and no other material's, passivant's or step's energy was checked. r²SCAN's anharmonic X–H stretches were on average 2.6% from 12 measured ones, some of them on free surfaces. That failed our check, as it did no better between like cases than predicting no change. Against 10 measured levels of dangling bonds at Si and SiC under SiO₂, HSE06 was 0.58 eV off on average (28% of the gap). That failed our check, as it did no better between like cases than predicting no change. On Si its +1/0 levels were on average 0.31 eV too low (28%), and its 0/−1 levels 0.13 eV too high (12%). On SiC those of a C adatom over a second-layer C, which may not be the measured centre, were 2.01 eV too high (62%). On the hollow site, which was tried afterwards, its +1/0 level was 0.43 eV too low (13%), and its 0/−1 level 0.92 eV too high (28%). Against 46 measured levels of main-group defects in bulk crystals, placed in the middle of such stacks' channels, HSE06 gave a value for 43, and was 0.13 eV off on average (7% of the gap). That missed our marks, but beat predicting no change between like cases. Against 24 measured levels of transition metals placed likewise, HSE06 was 0.18 eV off on average (13% of the gap). That passed our check. Against 9 measured levels in insulators, which are less surely assigned, HSE06 gave a value for 7, and was 0.54 eV off on average (8% of the insulator's calculated gap), mostly too low. That missed our marks, but beat predicting no change between like cases. Against 36 measured valence offsets at insulators, HSE06 was 0.73 eV off on average (36% of their size), mostly too low. That missed our marks, but beat predicting no change between like cases. HSE06's isotropic hyperfine couplings were a median of 22% from 9 measured ones. That missed our marks, but beat predicting no change between like cases. For Si₃N₄ on the polar faces of Al₀.₂₅Ga₀.₇₅N, the HSE06 barrier for holes from Al₀.₂₅Ga₀.₇₅N into amorphous Si₃N₄, at its (0001) face, is 0.83 eV (19% of the latter layer's calculated gap) under one laboratory's measurement. For Si₃N₄ on the polar faces of Al₀.₂₅Ga₀.₇₅N, the HSE06 barrier for electrons from Al₀.₂₅Ga₀.₇₅N into amorphous Si₃N₄, at its (0001) face, is 0.70 eV (94%) over one laboratory's measurement. At the nitride's K centre (a dangling bond on Si with three N behind it), HSE06 had the neutral's spin on that Si, as measured, at 6 of 6 sites, and the measured negative U at 2 of 6 sites (with no value at 1). The mean of its two levels was 1.22 eV too low (27% of the gap). This is no independent check. "}], "members": [{"member": "0%: a vacancy of N, with GaN", "note": "In HSE06's charge +3 the passivant has left the vacancy's neighbours, and bonds only to N291 and N242. That charge's energies and levels are those of the open vacancy with the passivant beside it. In HSE06's charge +2 the passivant has left the vacancy's neighbours, and bonds only to N291 and N242. That charge's energies and levels are those of the open vacancy with the passivant beside it. Bare: In charge 0 the atoms ended in different forms in HSE06 and r²SCAN, so part of their difference is one of structure. Bare: In HSE06's charge +1, 0 and −1 one of the stack's own H atoms has left its bond (N153–H154), which makes another defect. Its energy and levels include that reaction. With the passivant: In HSE06's charge 0 the defect's rebonding has left Si194 short of a bond, about 4 Å away and 4.0 Å into the amorphous Si₃N₄ from interface 1, the Ga face, (0001), of GaN under Si₃N₄. In charge 0 an unpaired electron is centred there. A carrier on such an atom counts as staying at the defect, but the place given and the model of the images don't follow it there. With the passivant: In HSE06's charge +3 and +2 one of the stack's own H atoms has left its bond (N153–H154), which makes another defect. Its energy and levels include that reaction.", "HSE06": 2.78, "HISS": 3.14, "TASK": 2.33, "r²SCAN": 2.17}, {"member": "25%: a vacancy of N, with Al₀.₂₅Ga₀.₇₅N", "note": "Bare: In HSE06's charge +1, 0 and −1 one of the stack's own H atoms has left its bond (N155–H156), which makes another defect. Its energy and levels include that reaction. With the passivant: In HSE06's charge +3 and 0 the defect's rebonding has left Si194 short of a bond, about 3 Å away and 4.0 Å into the amorphous Si₃N₄ from interface 1, the metal face, (0001), of Al₀.₂₅Ga₀.₇₅N under Si₃N₄. In charge 0 an unpaired electron is centred there. A carrier on such an atom counts as staying at the defect, but the place given and the model of the images don't follow it there. With the passivant: In HSE06's charge +3 one of the stack's own H atoms has left its bond (Ga137–H160), which makes another defect. Its energy and levels include that reaction.", "HSE06": 2.92, "HISS": 3.31, "TASK": 2.5, "r²SCAN": 2.33}], "agreement": {"margin": 0.05, "HISS against HSE06": {"on_each_member's_sign": {"agree": 2, "disagree": 0}, "on_each_pair's_order": {"agree": 1, "disagree": 0}, "mean_difference": 0.375, "mean_absolute_difference_as_percent_of_the_mean_size": 13.2, "mean_absolute_difference_in_changes_between_members_as_percent_of_their_mean_size": 21.4}, "TASK against HSE06": {"on_each_member's_sign": {"agree": 2, "disagree": 0}, "on_each_pair's_order": {"agree": 1, "disagree": 0}, "mean_difference": -0.435, "mean_absolute_difference_as_percent_of_the_mean_size": 15.3, "mean_absolute_difference_in_changes_between_members_as_percent_of_their_mean_size": 21.4}, "r²SCAN against HSE06": {"on_each_member's_sign": {"agree": 2, "disagree": 0}, "on_each_pair's_order": {"agree": 1, "disagree": 0}, "mean_difference": -0.6, "mean_absolute_difference_as_percent_of_the_mean_size": 21.1, "mean_absolute_difference_in_changes_between_members_as_percent_of_their_mean_size": 14.3}}}, {"quantity": "the level 0/−1 with the passivant, in eV over the valence edge of the material that each member names", "methods_and_checks": [{"for": ["0%: a vacancy of N, with GaN"], "about": "Plane-wave PAW DFT, with waves that fade out about a cutoff of 510 eV and end at 561, the one k-point (¼, ¼, ¼) and 0.01 eV of Gaussian smearing. The meta-GGA r²SCAN and the screened hybrid HSE06 each relaxed all the atoms, at a fixed lattice. The learned potential PET-MAD proposed the forms. Each defect is in its lowest held charge, and a group such as OH is whole unless a note says otherwise. A layer's band edges are calculated apart, in the same functional on a k-mesh, and lined up by the potential at its inner atoms. They are the bulk material's, and lack a thin layer's confinement, though a monolayer's are those of the lone sheet. A crystal's have r²SCAN's shift from spin–orbit coupling, which nothing else has, and a glass's lie in the tails of its bands. Against 10 measured activation energies of H₂'s reaction with dangling bonds and of the H's loss, with zero-point terms, HSE06 was 0.35 eV off on average (16% of their size). That missed our marks, but beat predicting no change between like cases. The others' mean misses were: HISS 0.36 eV (17%), r²SCAN 0.39 eV (18%). At the Si and Ge of a channel, its barriers counted from H₂ in the gas were on average 0.33 eV too low (21%), and its energies to free an H atom 0.48 eV too high (18%). Some of the measured barriers count from H₂ dissolved in the oxide, which could move that first error by 0.1 eV (6%) either way. Those are all in Si, SiGe, SiC or SiO₂, and no other material's, passivant's or step's energy was checked. r²SCAN's anharmonic X–H stretches were on average 2.6% from 12 measured ones, some of them on free surfaces. That failed our check, as it did no better between like cases than predicting no change. Against 10 measured levels of dangling bonds at Si and SiC under SiO₂, HSE06 was 0.58 eV off on average (28% of the gap). That failed our check, as it did no better between like cases than predicting no change. On Si its +1/0 levels were on average 0.31 eV too low (28%), and its 0/−1 levels 0.13 eV too high (12%). On SiC those of a C adatom over a second-layer C, which may not be the measured centre, were 2.01 eV too high (62%). On the hollow site, which was tried afterwards, its +1/0 level was 0.43 eV too low (13%), and its 0/−1 level 0.92 eV too high (28%). Against 46 measured levels of main-group defects in bulk crystals, placed in the middle of such stacks' channels, HSE06 gave a value for 43, and was 0.13 eV off on average (7% of the gap). That missed our marks, but beat predicting no change between like cases. Against 24 measured levels of transition metals placed likewise, HSE06 was 0.18 eV off on average (13% of the gap). That passed our check. Against 9 measured levels in insulators, which are less surely assigned, HSE06 gave a value for 7, and was 0.54 eV off on average (8% of the insulator's calculated gap), mostly too low. That missed our marks, but beat predicting no change between like cases. Against 36 measured valence offsets at insulators, HSE06 was 0.73 eV off on average (36% of their size), mostly too low. That missed our marks, but beat predicting no change between like cases. HSE06's isotropic hyperfine couplings were a median of 22% from 9 measured ones. That missed our marks, but beat predicting no change between like cases. For Si₃N₄ on the polar faces of GaN, the HSE06 barrier for holes from amorphous Si₃N₄ into GaN, at its (0001) face, is 0.10 eV (23%) over the median of 4 laboratories' measurements, which span 1.6 eV. For Si₃N₄ on the polar faces of GaN, the HSE06 barrier for holes from GaN into amorphous Si₃N₄, at its (000-1) face, is 0.51 eV (11% of the latter layer's calculated gap) under the median of 2 laboratories' measurements. At the nitride's K centre (a dangling bond on Si with three N behind it), HSE06 had the neutral's spin on that Si, as measured, at 6 of 6 sites, and the measured negative U at 2 of 6 sites (with no value at 1). The mean of its two levels was 1.22 eV too low (27% of the gap). This is no independent check. "}, {"for": ["25%: a vacancy of N, with Al₀.₂₅Ga₀.₇₅N"], "about": "Plane-wave PAW DFT, with waves that fade out about a cutoff of 510 eV and end at 561, the one k-point (¼, ¼, ¼) and 0.01 eV of Gaussian smearing. The meta-GGA r²SCAN and the screened hybrid HSE06 each relaxed all the atoms, at a fixed lattice. The learned potential PET-MAD proposed the forms. Each defect is in its lowest held charge, and a group such as OH is whole unless a note says otherwise. A layer's band edges are calculated apart, in the same functional on a k-mesh, and lined up by the potential at its inner atoms. They are the bulk material's, and lack a thin layer's confinement, though a monolayer's are those of the lone sheet. A crystal's have r²SCAN's shift from spin–orbit coupling, which nothing else has, and a glass's lie in the tails of its bands. Against 10 measured activation energies of H₂'s reaction with dangling bonds and of the H's loss, with zero-point terms, HSE06 was 0.35 eV off on average (16% of their size). That missed our marks, but beat predicting no change between like cases. The others' mean misses were: HISS 0.36 eV (17%), r²SCAN 0.39 eV (18%). At the Si and Ge of a channel, its barriers counted from H₂ in the gas were on average 0.33 eV too low (21%), and its energies to free an H atom 0.48 eV too high (18%). Some of the measured barriers count from H₂ dissolved in the oxide, which could move that first error by 0.1 eV (6%) either way. Those are all in Si, SiGe, SiC or SiO₂, and no other material's, passivant's or step's energy was checked. r²SCAN's anharmonic X–H stretches were on average 2.6% from 12 measured ones, some of them on free surfaces. That failed our check, as it did no better between like cases than predicting no change. Against 10 measured levels of dangling bonds at Si and SiC under SiO₂, HSE06 was 0.58 eV off on average (28% of the gap). That failed our check, as it did no better between like cases than predicting no change. On Si its +1/0 levels were on average 0.31 eV too low (28%), and its 0/−1 levels 0.13 eV too high (12%). On SiC those of a C adatom over a second-layer C, which may not be the measured centre, were 2.01 eV too high (62%). On the hollow site, which was tried afterwards, its +1/0 level was 0.43 eV too low (13%), and its 0/−1 level 0.92 eV too high (28%). Against 46 measured levels of main-group defects in bulk crystals, placed in the middle of such stacks' channels, HSE06 gave a value for 43, and was 0.13 eV off on average (7% of the gap). That missed our marks, but beat predicting no change between like cases. Against 24 measured levels of transition metals placed likewise, HSE06 was 0.18 eV off on average (13% of the gap). That passed our check. Against 9 measured levels in insulators, which are less surely assigned, HSE06 gave a value for 7, and was 0.54 eV off on average (8% of the insulator's calculated gap), mostly too low. That missed our marks, but beat predicting no change between like cases. Against 36 measured valence offsets at insulators, HSE06 was 0.73 eV off on average (36% of their size), mostly too low. That missed our marks, but beat predicting no change between like cases. HSE06's isotropic hyperfine couplings were a median of 22% from 9 measured ones. That missed our marks, but beat predicting no change between like cases. For Si₃N₄ on the polar faces of Al₀.₂₅Ga₀.₇₅N, the HSE06 barrier for holes from Al₀.₂₅Ga₀.₇₅N into amorphous Si₃N₄, at its (0001) face, is 0.83 eV (19% of the latter layer's calculated gap) under one laboratory's measurement. For Si₃N₄ on the polar faces of Al₀.₂₅Ga₀.₇₅N, the HSE06 barrier for electrons from Al₀.₂₅Ga₀.₇₅N into amorphous Si₃N₄, at its (0001) face, is 0.70 eV (94%) over one laboratory's measurement. At the nitride's K centre (a dangling bond on Si with three N behind it), HSE06 had the neutral's spin on that Si, as measured, at 6 of 6 sites, and the measured negative U at 2 of 6 sites (with no value at 1). The mean of its two levels was 1.22 eV too low (27% of the gap). This is no independent check. "}], "members": [{"member": "0%: a vacancy of N, with GaN", "note": "In HSE06 these two charges are never the lowest together. In HSE06's charge +3 the passivant has left the vacancy's neighbours, and bonds only to N291 and N242. That charge's energies and levels are those of the open vacancy with the passivant beside it. In HSE06's charge +2 the passivant has left the vacancy's neighbours, and bonds only to N291 and N242. That charge's energies and levels are those of the open vacancy with the passivant beside it. Bare: In charge 0 the atoms ended in different forms in HSE06 and r²SCAN, so part of their difference is one of structure. Bare: In HSE06's charge +1, 0 and −1 one of the stack's own H atoms has left its bond (N153–H154), which makes another defect. Its energy and levels include that reaction. With the passivant: In HSE06's charge 0 the defect's rebonding has left Si194 short of a bond, about 4 Å away and 4.0 Å into the amorphous Si₃N₄ from interface 1, the Ga face, (0001), of GaN under Si₃N₄. In charge 0 an unpaired electron is centred there. A carrier on such an atom counts as staying at the defect, but the place given and the model of the images don't follow it there. With the passivant: In HSE06's charge +3 and +2 one of the stack's own H atoms has left its bond (N153–H154), which makes another defect. Its energy and levels include that reaction.", "HSE06": 2.26, "HISS": 2.62, "TASK": 1.72, "r²SCAN": 1.69}, {"member": "25%: a vacancy of N, with Al₀.₂₅Ga₀.₇₅N", "note": "In HSE06 these two charges are never the lowest together. Bare: In HSE06's charge +1, 0 and −1 one of the stack's own H atoms has left its bond (N155–H156), which makes another defect. Its energy and levels include that reaction. With the passivant: In HSE06's charge +3 and 0 the defect's rebonding has left Si194 short of a bond, about 3 Å away and 4.0 Å into the amorphous Si₃N₄ from interface 1, the metal face, (0001), of Al₀.₂₅Ga₀.₇₅N under Si₃N₄. In charge 0 an unpaired electron is centred there. A carrier on such an atom counts as staying at the defect, but the place given and the model of the images don't follow it there. With the passivant: In HSE06's charge +3 one of the stack's own H atoms has left its bond (Ga137–H160), which makes another defect. Its energy and levels include that reaction.", "HSE06": 2.48, "HISS": 2.85, "TASK": 1.96, "r²SCAN": 1.91}], "agreement": {"margin": 0.05, "HISS against HSE06": {"on_each_member's_sign": {"agree": 2, "disagree": 0}, "on_each_pair's_order": {"agree": 1, "disagree": 0}, "mean_difference": 0.365, "mean_absolute_difference_as_percent_of_the_mean_size": 15.4, "mean_absolute_difference_in_changes_between_members_as_percent_of_their_mean_size": 4.5}, "TASK against HSE06": {"on_each_member's_sign": {"agree": 2, "disagree": 0}, "on_each_pair's_order": {"agree": 1, "disagree": 0}, "mean_difference": -0.53, "mean_absolute_difference_as_percent_of_the_mean_size": 22.4, "mean_absolute_difference_in_changes_between_members_as_percent_of_their_mean_size": 9.1}, "r²SCAN against HSE06": {"on_each_member's_sign": {"agree": 2, "disagree": 0}, "on_each_pair's_order": {"agree": 1, "disagree": 0}, "mean_difference": -0.57, "mean_absolute_difference_as_percent_of_the_mean_size": 24.1, "mean_absolute_difference_in_changes_between_members_as_percent_of_their_mean_size": 0.0}}}]}